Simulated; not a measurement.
{"formula": "Ca2Pd2Zn15", "space_group": "R-3m", "property": "orbital make-up of the electronic states", "method": {"name": "r²SCAN, with Löwdin's projections of the states", "program": "our DFT code", "known_error": "In our tests on 61 crystals, our DFT code and VASP agreed within 0.05 eV on a centre and 1 point on a share nine times in ten, but another choice of orbitals often changes a share by 10 to 60% of itself, and typically moves a centre by 0.1 eV, or by 0.3 for an early metal's d and 0.7 for a metal's p."}, "notes": ["Our DFT code projects the states on free atoms' orbitals, made orthogonal by Löwdin's method, and our own script averages over energy, so counts and shares are approximate.", "A shell's centre is the mean energy of the middle 80% of its filled states, over all its element's atoms, and its marks are the means around their 10% and 90% points. Its count includes its share of the bonds, so a formally empty shell has one too.", "In our tests against measurement (in arXiv:1505.05245 and arXiv:2007.11150), r²SCAN put the d states of Zn and Cd 1.6 to 3.2 eV too high.", "Energies are from the Fermi level, and states are counted down to −12 eV, or −17 for Zn 3d. A shell may have gaps between its marks, so its centre is a mean and needn't be a level. Weight in a distant band can pull a mark far out, and the centre too.", "Densities of states are of both spins, and are converged to about 5%, except beside narrow peaks and in dips. Those at the Fermi level are averaged over about 0.1 eV, so beside a steep edge they take in its tail.", "The empty d shell of Ca is projected on for the shares, and not for the counts.", "The d shell of Ca is wide enough to take in part of the neighbours' states, so its weight at the Fermi level can be too high."], "caution": "Some of these results are doubtful; see the notes after them.", "structure": {"cell": {"a": 8.967, "c": 12.917}, "sites": [["Ca", "6c", 0, 0, 0.3391], ["Pd", "6c", 0, 0, 0.1083], ["Zn", "9d", 0.5, 0, 0.5], ["Zn", "18f", 0.2877, 0, 0], ["Zn", "18h", 0.1657, 0.8343, 0.4865]], "relaxed_in": "r²SCAN", "starting_structure": "a calculated one from the Alexandria database"}, "values": {"filled_shells": {"Pd 4d": {"electrons_per_atom": 9.6, "centre_eV": -3.09, "lower_mark_eV": -4.9, "upper_mark_eV": -1.8}, "Zn 3d": {"electrons_per_atom": 10.0, "centre_eV": -7.72, "lower_mark_eV": -8.4, "upper_mark_eV": -7.2}}, "states_at_the_fermi_level_per_eV_per_atom": 0.25, "mean_states_per_eV_per_atom_in_ranges_from_the_fermi_level": {"−1.5 to 0 eV": 0.33, "−0.3 to 0 eV": 0.23, "0 to 0.3 eV": 0.31, "0 to 1.5 eV": 0.26}, "shares_at_the_fermi_level_percent": {"Ca 3d": 22, "Pd 4d": 7, "Zn 3d": 2, "the rest": 70}, "states_at_the_fermi_level_per_eV_per_atom_of_its_element": {"Ca 3d": 0.51, "Pd 4d": 0.16, "Zn 3d": 0.007}}, "ground_state": {"method": "r²SCAN", "program": "our DFT code", "energy_above_hull_meV_per_atom": 12, "magnetic_order": "none"}, "notes_on_the_results": {"notes": ["Within 1.5 eV of the Fermi level the density of states, per eV and atom and averaged over about 0.1 eV, is highest (0.41) at −0.85 eV. Within 1.5 eV of the Fermi level it is lowest (0.19) at +1.40 eV.", "The rest of the states lies in shells that aren't named, such as most elements' outer s, or in no orbital, as between the atoms. At the Fermi level it is so large that the named shells are a poor description. Most metals' empty p shells aren't projected on, so their neighbours' counts and shares take in part of that weight."]}, "run_times": {"this_property": ["Our DFT code, r²SCAN single point with density of states, 2 runs (19 atoms, 6×6×6 k-mesh, 10×10×10 k-mesh for the density of states): 38 to 41 s each on 16 vCPUs (AMD EPYC).", "Of these, the runs added for the analysis of the shells (methods run: r²SCAN) used 11 vCPU-minutes.", "Of these, the runs added for the analysis of the Fermi level (methods run: r²SCAN) used 10 vCPU-minutes.", "A calculation may also rest on runs that weren't added for it."]}}